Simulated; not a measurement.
{"subject": "A step of wet etching: the B–N bond of B(OH)₂–NHSiH₃, attacked in water by F⁻, with 3 further water molecules", "context": "The cluster is a free molecule that stands for one site of SiBN, with no lattice to hold it. The etchant is met in ammonium fluoride and buffered HF. Clusters and etchants are crossed systematically, so this needn't be a workable etch, and one step's rate isn't a film's etch rate.", "cluster_smiles": "O[B:1](O)[NH:2][SiH3]", "etchant_smiles": "[F-:3]", "numbered_atoms": "1 is the centre, 2 leaves it, and 3 or an atom like it attacks. Protons on N, O, S and halogens are free to move, so the names are of the starting forms.", "total_charge": -1, "method": {"search": "A learned potential (OrbMol-v2), with a correction for the solvent that we fitted to DFT, searched at random for the complexes, intermediates and saddles, with protons passing directly or by way of the other molecules. It kept only paths on which the named etchant breaks the named bond, though a water may bind the centre too, and which leave the cluster's other bonds whole. So an attack by another of the molecules, on another bond or on a capping group may be faster. Most of that search ran on a quicker network that we taught to copy the potential, which then refined the lowest. All structures are closed shells, so no path by way of radicals, or of the solid's own electrons and holes, was searched.", "structures_and_vibrations": "B3LYP-D4 in PySCF, in a C-PCM continuum of water with SMD's radii (but at least 2 Å for metals), then converged the lowest candidates, followed each saddle downhill to both its ends by relaxations in short steps, and gave the vibrations, by differences of its forces. Its basis is def2-SVP on H to F, and def2-TZVP on heavier atoms without the main groups' f functions, with diffuse functions on N, chalcogens and halogens. Every structure, vibration and energy here is from DFT or beyond. ", "energies": "Final energies are single points by PySCF, in the def2-TZVPD basis with density fitting, in SMD's continuum of water at 25 °C, with SMD18's radii for Br and I and at least 2 Å for each metal. Elements past Kr have def2's scalar-relativistic core potentials, and there is no other relativity, no spin–orbit coupling and no counterpoise correction. The second continuum is C-PCM, with 1.2 times the van der Waals radii (1.32 Å for H, and at least 2.4 Å for metals) and no surface tensions. The values in a vacuum are on the same structures. There most ions with two or more negative charges don't bind their last electrons, which only the basis holds in. CCSD(T) is a composite estimate of its basis limit in a vacuum, with ωB97M-V's solvation energy added: Hartree–Fock in quadruple zeta, MP2's correlation extrapolated from triple and quadruple zeta (both by PySCF), and Psi4's DLPNO-CCSD(T) less its local MP2 in triple zeta, with its normal cut-offs, but for a tight one on pairs and looser ones on triples. The bases are jun-cc-pV(n+d)Z for H, B to F and Al to Cl, cc-pwCVnZ for the d block, and aug-cc-pwCVnZ less its highest diffuse shell for the heavier p block, with core potentials from Cu on. The d block's outer cores and the heavier p block's d shells are correlated, and other cores are frozen. On 14 small reactions of ours, the local approximation was 0.014 eV (0.6% of their mean size) from canonical CCSD(T) on average, and at most 0.04 eV (3%), and bound every complex a little too weakly.", "charges_and_bond_orders": "Charges, Wiberg's bond orders (both in intrinsic atomic orbitals) and frontier levels are ωB97M-V's in SMD. Atoms are numbered by their lines in that point's own structure, and angles are in degrees.", "free_energies": "A free energy adds to each method's energy the zero-point and thermal terms of a rigid rotor and harmonic oscillator, with Grimme's free-rotor entropy for soft modes, at 1 mol/L. Each state is the lowest arrangement that was found for it, with no symmetry number or entropy of conformers, so values are for one bond. Changes of conformer and of hydrogen bonds, the moves of protons away from an intermediate's centre or within the reactants' and products' complexes, and a metal's uptake of water are all taken to be fast.", "barriers_and_rates": "The barrier is the largest rise in free energy along the path, from the separate reactants, their complex, or any intermediate that is reached before that rise's top. B3LYP-D4, with estimated thermal terms, judges which minima off the path are so reached. But where such a minimum seemed deep enough to raise the barrier, and its way in lay within about 30 kJ/mol of that top, ωB97M-V at 25 °C settles it for all methods. Every method's barrier is along the path that is lowest by ωB97M-V, which needn't be its own lowest. Rates are Eyring's, with no tunnelling or recrossing. The continuum is that of pure water at 25 °C at every temperature, which is a rough stand-in for a hot or concentrated bath, and its own entropy is counted in the energy. Bringing molecules together costs a gas's entropy here, so a barrier from the separate reactants probably grows too fast with temperature, by roughly 15 kJ/mol in 100 K, and these rates give no reliable activation energy."}, "known_errors": "These calculations missed their check against measurements, in every method. On 31 measured rates of molecules in water, ωB97M-V's barriers are 13 kJ/mol (17%) off on average, which is over a hundredfold in rate. It orders 49 of 53 clearly different pairs of molecules' rates rightly, but its differences are about as far off as the measured ones are large. Against 19 etch rates of Si, Ge and their compounds, each taken as one site's barrier, it's 27 kJ/mol (30%) off, and orders only 16 of 21 clear pairs rightly, so it doesn't predict selectivities. Its 22 activation energies are 30 kJ/mol (51%) too low on average. No molecule tested an oxidation, fluoride's attack on Si, or any bond of Si or Ge but Si–O, and nothing tested HfO₂, ZrO₂, a low-k film or any III–V compound but AlN. In our own tests, three new searches in place of the one, with an earlier and less thorough way of following them up, moved 102 barriers by 4 kJ/mol (6%) on average, 13 of them by over 10, and by at most 26. Converging and vibrating the structures again in a triple-zeta basis on every atom moved 21 smaller cases' barriers by 1.2 kJ/mol (1.4%) on average, and by at most 4. The forces leave out the grid's response. Adding it, on a finer grid, moved 34 structures' free energies by 0.3 kJ/mol on average (0.4% of a typical barrier), and by at most 3.", "separate_reactants": {"about": "The zero of every level is the cluster alone at 1 mol/L, and the etchant together with its waters at 1 mol/L, each in the continuum.", "cluster": {"centre": "B2", "centre's_charge": 0.92, "centre's_neighbours": [{"atoms": "B2–N4", "group": "NH(Si), which leaves", "length_ang": 1.428, "bond_order": 1.04, "charge": -1.04, "hydrogen_bonds_accepted": 0}, {"atoms": "B2–O1", "group": "OH", "length_ang": 1.381, "bond_order": 0.98, "charge": -0.75, "hydrogen_bonds_accepted": 0, "angle_from_the_leaving_atom": 118}, {"atoms": "B2–O3", "group": "OH", "length_ang": 1.379, "bond_order": 0.99, "charge": -0.75, "hydrogen_bonds_accepted": 0, "angle_from_the_leaving_atom": 124}], "highest_filled_eV": -9.938, "lowest_empty_eV": 0.649}, "etchant_with_its_waters": {"molecules": "F⁻ + 3 H₂O", "highest_filled_eV": -11.043, "imaginary_modes_counted_as_real_per_cm": ["44i"]}}, "mechanism": "associative: the centre takes a new group, and the bond breaks afterwards", "lowest_path_found": [{"point": "the reactants' complex", "molecules": "BSiH₆NO₂ + F⁻ + 3 H₂O", "free_energy_at_25_C_kJ_per_mol": {"ωB97M-V": 20.7, "PBE0-D3(BJ)": 17.2, "r²SCAN-D4": 13.1, "LC-ωPBE-D3(BJ)": 25.7, "CCSD(T)": 22.6, "ωB97M-V in C-PCM": 13.7}, "energy_without_thermal_terms_by_ωB97M-V_kJ_per_mol": -46.0, "centre": "B2", "centre's_charge": 0.87, "centre's_neighbours": [{"atoms": "B2–N4", "group": "NH(Si), which leaves", "length_ang": 1.438, "bond_order": 1.02, "charge": -1.03, "hydrogen_bonds_accepted": 0}, {"atoms": "B2–O1", "group": "OH", "length_ang": 1.379, "bond_order": 0.99, "charge": -0.76, "hydrogen_bonds_accepted": 1, "angle_from_the_leaving_atom": 117}, {"atoms": "B2–O3", "group": "OH", "length_ang": 1.375, "bond_order": 1.03, "charge": -0.76, "hydrogen_bonds_accepted": 0, "angle_from_the_leaving_atom": 119}]}, {"point": "saddle 1", "what": "Between the two ends of its descents, B2–F6 forms.", "unstable_mode_per_cm": "234i", "that_mode_mostly_changes": ["B2–F6"], "free_energy_at_25_C_kJ_per_mol": {"ωB97M-V": 59.2, "PBE0-D3(BJ)": 64.1, "r²SCAN-D4": 56.4, "LC-ωPBE-D3(BJ)": 66.6, "CCSD(T)": 65.6, "ωB97M-V in C-PCM": 61.1}, "energy_without_thermal_terms_by_ωB97M-V_kJ_per_mol": -3.2, "centre": "B2", "centre's_charge": 0.86, "centre's_neighbours": [{"atoms": "B2–N4", "group": "NH(Si), which leaves", "length_ang": 1.469, "bond_order": 0.92, "charge": -1.05, "hydrogen_bonds_accepted": 0}, {"atoms": "B2–O1", "group": "OH", "length_ang": 1.407, "bond_order": 0.93, "charge": -0.8, "hydrogen_bonds_accepted": 0, "angle_from_the_leaving_atom": 120}, {"atoms": "B2–O3", "group": "OH", "length_ang": 1.414, "bond_order": 0.91, "charge": -0.77, "hydrogen_bonds_accepted": 0, "angle_from_the_leaving_atom": 114}, {"atoms": "B2–F6", "group": "F", "length_ang": 1.896, "bond_order": 0.3, "charge": -0.61, "hydrogen_bonds_accepted": 2, "angle_from_the_leaving_atom": 103}]}, {"point": "intermediate 1", "what": "an adduct", "molecules": "BSiH₆NO₂F⁻ + 3 H₂O", "free_energy_at_25_C_kJ_per_mol": {"ωB97M-V": 42.4, "PBE0-D3(BJ)": 44.2, "r²SCAN-D4": 39.3, "LC-ωPBE-D3(BJ)": 47.9, "CCSD(T)": 44.3, "ωB97M-V in C-PCM": 35.9}, "energy_without_thermal_terms_by_ωB97M-V_kJ_per_mol": -29.3, "centre": "B2", "centre's_charge": 0.89, "centre's_neighbours": [{"atoms": "B2–N4", "group": "NH(Si), which leaves", "length_ang": 1.524, "bond_order": 0.81, "charge": -1.04, "hydrogen_bonds_accepted": 1}, {"atoms": "B2–O1", "group": "OH", "length_ang": 1.476, "bond_order": 0.78, "charge": -0.77, "hydrogen_bonds_accepted": 1, "angle_from_the_leaving_atom": 110}, {"atoms": "B2–O3", "group": "OH", "length_ang": 1.471, "bond_order": 0.78, "charge": -0.78, "hydrogen_bonds_accepted": 1, "angle_from_the_leaving_atom": 108}, {"atoms": "B2–F6", "group": "F", "length_ang": 1.473, "bond_order": 0.66, "charge": -0.55, "hydrogen_bonds_accepted": 0, "angle_from_the_leaving_atom": 112}]}, {"point": "saddle 2", "what": "Between the two ends of its descents, H20 moves from O9 to N4.", "unstable_mode_per_cm": "900i", "that_mode_mostly_changes": ["O9–H20", "N4–H20"], "free_energy_at_25_C_kJ_per_mol": {"ωB97M-V": 65.8, "PBE0-D3(BJ)": 59.9, "r²SCAN-D4": 51.7, "LC-ωPBE-D3(BJ)": 66.5, "CCSD(T)": 70.0, "ωB97M-V in C-PCM": 61.0}, "energy_without_thermal_terms_by_ωB97M-V_kJ_per_mol": 2.9, "note": "By ωB97M-V, with the thermal terms, it lies under a neighbouring minimum, and so is no barrier from that side.", "centre": "B2", "centre's_charge": 0.91, "centre's_neighbours": [{"atoms": "B2–N4", "group": "NH₂(Si), which leaves", "length_ang": 1.587, "bond_order": 0.67, "charge": -0.94, "hydrogen_bonds_accepted": 0}, {"atoms": "B2–O1", "group": "OH", "length_ang": 1.464, "bond_order": 0.81, "charge": -0.78, "hydrogen_bonds_accepted": 1, "angle_from_the_leaving_atom": 107}, {"atoms": "B2–O3", "group": "OH", "length_ang": 1.442, "bond_order": 0.84, "charge": -0.84, "hydrogen_bonds_accepted": 0, "angle_from_the_leaving_atom": 111}, {"atoms": "B2–F6", "group": "F", "length_ang": 1.451, "bond_order": 0.68, "charge": -0.54, "hydrogen_bonds_accepted": 0, "angle_from_the_leaving_atom": 108}], "other_changing_bonds": [{"atoms": "N4–H20", "length_ang": 1.23, "bond_order": 0.49}, {"atoms": "O9–H20", "length_ang": 1.301, "bond_order": 0.36}]}, {"point": "intermediate 2", "what": "an adduct", "molecules": "BSiH₇NO₂F + OH⁻ + 2 H₂O", "free_energy_at_25_C_kJ_per_mol": {"ωB97M-V": 68.8, "PBE0-D3(BJ)": 64.8, "r²SCAN-D4": 57.3, "LC-ωPBE-D3(BJ)": 71.1, "CCSD(T)": 72.1, "ωB97M-V in C-PCM": 67.4}, "energy_without_thermal_terms_by_ωB97M-V_kJ_per_mol": -3.2, "centre": "B2", "centre's_charge": 0.92, "centre's_neighbours": [{"atoms": "B2–N4", "group": "NH₂(Si), which leaves", "length_ang": 1.64, "bond_order": 0.58, "charge": -0.9, "hydrogen_bonds_accepted": 0}, {"atoms": "B2–O1", "group": "OH", "length_ang": 1.441, "bond_order": 0.84, "charge": -0.84, "hydrogen_bonds_accepted": 0, "angle_from_the_leaving_atom": 108}, {"atoms": "B2–O3", "group": "OH", "length_ang": 1.438, "bond_order": 0.86, "charge": -0.83, "hydrogen_bonds_accepted": 0, "angle_from_the_leaving_atom": 109}, {"atoms": "B2–F6", "group": "F", "length_ang": 1.435, "bond_order": 0.69, "charge": -0.53, "hydrogen_bonds_accepted": 0, "angle_from_the_leaving_atom": 106}]}, {"point": "saddle 3", "what": "Between the two ends of its descents, H16 moves from O1 to O7.", "unstable_mode_per_cm": "868i", "that_mode_mostly_changes": ["O1–H16", "O7–H16"], "free_energy_at_25_C_kJ_per_mol": {"ωB97M-V": 72.5, "PBE0-D3(BJ)": 67.9, "r²SCAN-D4": 58.7, "LC-ωPBE-D3(BJ)": 71.7, "CCSD(T)": 79.1, "ωB97M-V in C-PCM": 75.4}, "energy_without_thermal_terms_by_ωB97M-V_kJ_per_mol": 14.5, "centre": "B2", "centre's_charge": 0.9, "centre's_neighbours": [{"atoms": "B2–N4", "group": "NH₂(Si), which leaves", "length_ang": 1.676, "bond_order": 0.53, "charge": -0.88, "hydrogen_bonds_accepted": 0}, {"atoms": "B2–O1", "group": "O", "length_ang": 1.397, "bond_order": 0.97, "charge": -0.88, "hydrogen_bonds_accepted": 2, "angle_from_the_leaving_atom": 109}, {"atoms": "B2–O3", "group": "OH", "length_ang": 1.453, "bond_order": 0.83, "charge": -0.82, "hydrogen_bonds_accepted": 0, "angle_from_the_leaving_atom": 107}, {"atoms": "B2–F6", "group": "F", "length_ang": 1.453, "bond_order": 0.68, "charge": -0.54, "hydrogen_bonds_accepted": 0, "angle_from_the_leaving_atom": 102}], "other_changing_bonds": [{"atoms": "O1–H16", "length_ang": 1.221, "bond_order": 0.41}, {"atoms": "O7–H16", "length_ang": 1.205, "bond_order": 0.44}]}, {"point": "intermediate 3", "what": "an adduct", "molecules": "BSiH₆NO₂F⁻ + 3 H₂O", "free_energy_at_25_C_kJ_per_mol": {"ωB97M-V": 66.8, "PBE0-D3(BJ)": 66.4, "r²SCAN-D4": 58.1, "LC-ωPBE-D3(BJ)": 67.2, "CCSD(T)": 70.1, "ωB97M-V in C-PCM": 73.7}, "energy_without_thermal_terms_by_ωB97M-V_kJ_per_mol": 6.4, "centre": "B2", "centre's_charge": 0.88, "centre's_neighbours": [{"atoms": "B2–N4", "group": "NH₂(Si), which leaves", "length_ang": 1.703, "bond_order": 0.52, "charge": -0.86, "hydrogen_bonds_accepted": 0}, {"atoms": "B2–O1", "group": "OH", "length_ang": 1.457, "bond_order": 0.82, "charge": -0.82, "hydrogen_bonds_accepted": 0, "angle_from_the_leaving_atom": 106}, {"atoms": "B2–O3", "group": "O", "length_ang": 1.383, "bond_order": 1.01, "charge": -0.89, "hydrogen_bonds_accepted": 3, "angle_from_the_leaving_atom": 109}, {"atoms": "B2–F6", "group": "F", "length_ang": 1.455, "bond_order": 0.67, "charge": -0.54, "hydrogen_bonds_accepted": 0, "angle_from_the_leaving_atom": 101}]}, {"point": "saddle 4", "what": "Between the two ends of its descents, B2–N4 breaks.", "unstable_mode_per_cm": "262i", "that_mode_mostly_changes": ["B2–N4"], "free_energy_at_25_C_kJ_per_mol": {"ωB97M-V": 67.3, "PBE0-D3(BJ)": 69.1, "r²SCAN-D4": 59.7, "LC-ωPBE-D3(BJ)": 73.8, "CCSD(T)": 71.3, "ωB97M-V in C-PCM": 69.9}, "energy_without_thermal_terms_by_ωB97M-V_kJ_per_mol": 13.3, "centre": "B2", "centre's_charge": 0.91, "centre's_neighbours": [{"atoms": "B2–N4", "group": "NH₂(Si), which leaves", "length_ang": 2.091, "bond_order": 0.27, "charge": -0.93, "hydrogen_bonds_accepted": 0}, {"atoms": "B2–O1", "group": "OH", "length_ang": 1.418, "bond_order": 0.89, "charge": -0.79, "hydrogen_bonds_accepted": 0, "angle_from_the_leaving_atom": 100}, {"atoms": "B2–O3", "group": "O", "length_ang": 1.347, "bond_order": 1.12, "charge": -0.88, "hydrogen_bonds_accepted": 3, "angle_from_the_leaving_atom": 104}, {"atoms": "B2–F6", "group": "F", "length_ang": 1.414, "bond_order": 0.73, "charge": -0.51, "hydrogen_bonds_accepted": 0, "angle_from_the_leaving_atom": 94}]}, {"point": "the products' complex", "molecules": "BH₃O₃F⁻ + SiH₅N + 2 H₂O", "free_energy_at_25_C_kJ_per_mol": {"ωB97M-V": 11.1, "PBE0-D3(BJ)": 14.0, "r²SCAN-D4": 8.2, "LC-ωPBE-D3(BJ)": 17.8, "CCSD(T)": 14.0, "ωB97M-V in C-PCM": 6.1}, "energy_without_thermal_terms_by_ωB97M-V_kJ_per_mol": -57.2, "centre": "B2", "centre's_charge": 0.95, "centre's_neighbours": [{"atoms": "B2–N4", "group": "NH₂(Si), which leaves", "length_ang": 3.826, "bond_order": 0, "charge": -1.02, "hydrogen_bonds_accepted": 1}, {"atoms": "B2–O1", "group": "OH", "length_ang": 1.457, "bond_order": 0.8, "charge": -0.81, "hydrogen_bonds_accepted": 1}, {"atoms": "B2–O3", "group": "OH", "length_ang": 1.466, "bond_order": 0.77, "charge": -0.8, "hydrogen_bonds_accepted": 1}, {"atoms": "B2–F6", "group": "F", "length_ang": 1.468, "bond_order": 0.66, "charge": -0.56, "hydrogen_bonds_accepted": 0}, {"atoms": "B2–O9", "group": "OH", "length_ang": 1.463, "bond_order": 0.78, "charge": -0.8, "hydrogen_bonds_accepted": 1}]}], "barrier": {"at_25_C_kJ_per_mol": {"ωB97M-V": 72.5, "PBE0-D3(BJ)": 69.1, "r²SCAN-D4": 59.7, "LC-ωPBE-D3(BJ)": 73.8, "CCSD(T)": 79.1, "ωB97M-V in C-PCM": 75.4}, "range_over_the_methods_kJ_per_mol": 19.4, "that_range_as_percent_of_ωB97M-V's_barrier": 27, "by_ωB97M-V_it_runs": "from the separate reactants to saddle 3", "its_parts_by_ωB97M-V_kJ_per_mol": {"energy_in_a_vacuum": -1.1, "the_continuum": 15.6, "zero_point_energy": -0.7, "thermal_enthalpy": -4.0, "minus_T_times_entropy": 62.7}, "the_same_rise_by_the_structures'_B3LYP-D4_kJ_per_mol": 76.8}, "rates": [{"celsius": 25, "barrier_by_ωB97M-V_kJ_per_mol": 72.5, "log10_of_the_rate_per_second_with_1_mol_per_L_of_etchant": {"ωB97M-V": 0.1, "PBE0-D3(BJ)": 0.7, "r²SCAN-D4": 2.3, "LC-ωPBE-D3(BJ)": -0.1, "CCSD(T)": -1.1, "ωB97M-V in C-PCM": -0.4}, "log10_of_the_dilute_rate_constant_from_the_separate_reactants_by_ωB97M-V_L_per_mol_s": 0.1}, {"celsius": 80, "barrier_by_ωB97M-V_kJ_per_mol": 83.7, "log10_of_the_rate_per_second_with_1_mol_per_L_of_etchant": {"ωB97M-V": 0.5, "PBE0-D3(BJ)": 1.2, "r²SCAN-D4": 2.5, "LC-ωPBE-D3(BJ)": 0.5, "CCSD(T)": -0.5, "ωB97M-V in C-PCM": 0.1}}], "another_path": {"mechanism": "associative: the centre takes a new group, and the bond breaks afterwards", "points": ["the reactants' complex", "saddle 1", "intermediate 1", "saddle 2", "intermediate 2", {"point": "saddle 5", "what": "Between the two ends of its descents, B2–N4 breaks.", "unstable_mode_per_cm": "186i", "that_mode_mostly_changes": ["B2–N4"], "free_energy_at_25_C_kJ_per_mol": {"ωB97M-V": 80.1, "PBE0-D3(BJ)": 77.3, "r²SCAN-D4": 66.9, "LC-ωPBE-D3(BJ)": 89.4, "CCSD(T)": 86.5, "ωB97M-V in C-PCM": 70.9}, "energy_without_thermal_terms_by_ωB97M-V_kJ_per_mol": 16.5, "centre": "B2", "centre's_charge": 0.97, "centre's_neighbours": [{"atoms": "B2–N4", "group": "NH₂(Si), which leaves", "length_ang": 2.212, "bond_order": 0.22, "charge": -0.97, "hydrogen_bonds_accepted": 0}, {"atoms": "B2–O1", "group": "OH", "length_ang": 1.382, "bond_order": 0.96, "charge": -0.8, "hydrogen_bonds_accepted": 0, "angle_from_the_leaving_atom": 100}, {"atoms": "B2–O3", "group": "OH", "length_ang": 1.37, "bond_order": 1.01, "charge": -0.82, "hydrogen_bonds_accepted": 0, "angle_from_the_leaving_atom": 100}, {"atoms": "B2–F6", "group": "F", "length_ang": 1.389, "bond_order": 0.76, "charge": -0.49, "hydrogen_bonds_accepted": 0, "angle_from_the_leaving_atom": 95}]}, "the products' complex"], "barrier_at_25_C_kJ_per_mol": {"ωB97M-V": 80.1, "PBE0-D3(BJ)": 77.3, "r²SCAN-D4": 66.9, "LC-ωPBE-D3(BJ)": 89.4, "CCSD(T)": 86.5, "ωB97M-V in C-PCM": 70.9}}, "net_reaction": {"about": "That bond's reaction with the neutral reagent, between separate molecules in the continuum with no explicit water, each at 1 mol/L but for water, which is pure. Against eight measured equilibria, ωB97M-V's net reactions are 28 kJ/mol (109%) too favourable for the four in which HF replaces a borate's OH, and 6 (47%) off on average for the rest. Against the NBS tables (Wagman et al., J. Phys. Chem. Ref. Data 11, Suppl. 2, 1982), ωB97M-V in SMD hydrates a lone HF 14 kJ/mol (43%) too weakly, and a water 4 kJ/mol (16%) too strongly, which by itself makes the side with HF too high.", "smiles": "F + OB(O)N[SiH3] >> N[SiH3] + OB(O)F", "free_energy_at_25_C_kJ_per_mol": {"ωB97M-V": -40.6, "PBE0-D3(BJ)": -38.4, "r²SCAN-D4": -44.7, "LC-ωPBE-D3(BJ)": -37.2, "CCSD(T)": -38.1, "ωB97M-V in C-PCM": -41.1}, "energy_without_thermal_terms_by_ωB97M-V_kJ_per_mol": -33.0}, "starts_in_the_search": 9502, "series": ["B(OH)₂ bound to a bridge, in which what changes is the group that leaves", "B(OH)₂–NHSiH₃ with each etchant"], "structures_ang": {"the separate cluster": ["O 1.033 0.781 1.234", "B 0.851 0.664 -0.129", "O 1.711 1.351 -0.960", "N -0.219 -0.163 -0.589", "Si -1.334 -1.045 0.408", "H 1.776 1.355 1.473", "H 1.533 1.232 -1.905", "H -0.339 -0.240 -1.598", "H -2.102 -0.143 1.303", "H -0.638 -2.041 1.262", "H -2.271 -1.749 -0.499"], "the reactants' complex": ["O 0.645 0.400 0.030", "B 0.167 0.480 1.321", "O -1.020 1.078 1.672", "N 0.978 -0.108 2.353", "Si 2.519 -0.864 2.134", "F -0.637 1.413 -1.945", "O -2.521 2.102 -0.361", "O -1.100 -0.772 -3.254", "O 0.479 -2.112 -1.350", "H 0.113 0.838 -0.699", "H -1.561 1.441 0.926", "H 0.610 -0.055 3.301", "H 3.520 0.065 1.546", "H 2.441 -2.049 1.241", "H 2.995 -1.301 3.469", "H -3.296 1.546 -0.536", "H -1.851 1.853 -1.064", "H -2.045 -0.967 -3.170", "H -0.968 0.096 -2.775", "H 0.632 -1.331 -0.780", "H -0.100 -1.753 -2.059"], "saddle 1": ["O 0.436 0.068 -2.218", "B 0.711 -0.457 -0.941", "O 1.969 -1.082 -0.781", "N -0.365 -1.070 -0.151", "Si -0.187 -2.139 1.177", "F 1.030 1.170 -0.022", "O -2.099 1.290 -2.184", "O -1.258 2.352 0.195", "O 2.290 0.952 2.255", "H -0.463 0.454 -2.277", "H 2.643 -0.670 -1.339", "H -1.303 -0.722 -0.334", "H 0.480 -3.416 0.801", "H 0.614 -1.575 2.302", "H -1.542 -2.457 1.698", "H -1.910 1.685 -1.295", "H -2.794 0.634 -2.025", "H -1.710 1.974 0.965", "H -0.368 1.897 0.166", "H 1.806 1.014 1.389", "H 2.017 0.097 2.620"], "intermediate 1": ["O 1.329 -0.937 -0.984", "B 0.130 -1.345 -0.227", "O -1.135 -1.116 -0.942", "N 0.074 -0.588 1.095", "Si -1.331 -0.652 2.097", "F 0.253 -2.798 -0.017", "O 0.336 2.173 0.441", "O 2.290 1.536 -1.467", "O -1.728 1.540 -1.399", "H 0.943 -0.697 1.621", "H -1.194 -1.675 -1.730", "H 0.247 1.218 0.709", "H -2.409 0.216 1.558", "H -1.917 -2.014 2.263", "H -0.966 -0.153 3.450", "H 1.079 2.146 -0.200", "H 3.200 1.546 -1.136", "H 1.965 0.609 -1.303", "H -1.067 1.930 -0.787", "H -1.564 0.572 -1.293", "H 1.464 -1.513 -1.749"], "saddle 2": ["O 0.148 -1.906 -0.875", "B 1.083 -0.790 -0.724", "O 0.985 0.232 -1.737", "N 0.843 -0.193 0.726", "Si 1.845 1.197 1.181", "F 2.442 -1.295 -0.778", "O -1.529 1.507 -1.566", "O -2.268 -2.000 0.500", "O -1.565 0.570 0.884", "H 0.938 -0.948 1.414", "H 0.102 0.657 -1.746", "H -2.224 1.039 -2.052", "H 3.271 0.989 0.846", "H 1.708 1.390 2.645", "H 1.329 2.390 0.476", "H -1.623 1.201 -0.609", "H -2.181 -1.048 0.763", "H -1.445 -2.118 -0.024", "H -1.674 1.165 1.639", "H -0.326 0.177 0.828", "H 0.142 -2.218 -1.791"], "intermediate 2": ["O -1.819 -0.375 0.594", "B -1.525 0.237 -0.676", "O -1.257 -0.632 -1.790", "N -0.262 1.263 -0.475", "Si -0.377 2.386 0.918", "F -2.640 1.063 -1.037", "O 0.409 -1.548 1.821", "O 1.086 -2.189 -1.653", "O 1.832 -0.377 0.014", "H -1.060 -0.855 0.992", "H 1.052 -1.109 1.161", "H 0.625 0.672 -0.340", "H 0.639 3.447 0.725", "H -1.727 2.981 0.965", "H -0.081 1.619 2.142", "H 1.480 -1.510 -0.999", "H 0.489 -2.499 1.660", "H -0.125 1.773 -1.356", "H 0.986 -3.005 -1.143", "H -0.480 -1.219 -1.673", "H 2.755 -0.124 0.150"], "saddle 3": ["O 0.669 -1.041 -0.485", "B -0.722 -1.052 -0.613", "O -1.236 -1.110 -1.971", "N -1.353 0.332 0.091", "Si -0.483 1.825 -0.397", "F -1.385 -2.097 0.149", "O 1.564 -0.846 1.761", "O 2.171 -0.333 -2.517", "O -0.629 0.028 2.913", "H 1.808 -1.734 2.059", "H -0.544 -0.875 -2.603", "H -1.273 0.224 1.123", "H -0.228 1.768 -1.849", "H -1.351 2.982 -0.076", "H 0.767 1.896 0.381", "H 1.118 -0.964 0.648", "H -2.357 0.386 -0.116", "H 1.591 -0.579 -1.729", "H 2.045 0.621 -2.628", "H -0.420 0.883 3.316", "H 0.248 -0.312 2.542"], "intermediate 3": ["O 1.522 -1.615 0.257", "B 1.132 -0.219 0.109", "O -0.051 0.190 0.698", "N 1.036 0.062 -1.568", "Si -0.497 -0.536 -2.294", "F 2.296 0.584 0.453", "O 0.215 0.610 3.274", "O -0.838 2.601 0.129", "O -1.874 -1.608 1.179", "H 0.758 -2.145 0.521", "H 1.128 1.076 -1.712", "H 1.860 -0.354 -2.019", "H -0.309 -0.608 -3.761", "H -0.764 -1.878 -1.746", "H -1.562 0.428 -1.964", "H 0.776 1.393 3.363", "H 0.142 0.457 2.275", "H -0.534 1.651 0.332", "H -1.399 2.518 -0.655", "H -1.875 -1.699 2.143", "H -1.162 -0.909 0.988"], "saddle 4": ["O 1.598 -1.639 0.294", "B 1.231 -0.270 0.303", "O 0.081 0.180 0.840", "N 0.993 0.074 -1.745", "Si -0.526 -0.555 -2.367", "F 2.393 0.531 0.401", "O 0.177 0.672 3.449", "O -0.706 2.577 0.117", "O -1.886 -1.543 1.089", "H 0.825 -2.201 0.443", "H 1.081 1.090 -1.836", "H 1.825 -0.337 -2.175", "H -0.577 -0.544 -3.852", "H -0.670 -1.952 -1.903", "H -1.619 0.292 -1.844", "H 0.417 1.606 3.536", "H 0.169 0.503 2.459", "H -0.401 1.650 0.379", "H -1.309 2.434 -0.626", "H -1.969 -1.686 2.043", "H -1.126 -0.884 0.995"], "the products' complex": ["O -1.849 -0.278 0.819", "B -1.177 -1.571 0.832", "O -0.087 -1.576 1.813", "N -0.065 1.986 -0.033", "Si 0.096 2.206 -1.745", "F -2.143 -2.608 1.215", "O 2.011 -1.405 -1.045", "O 1.859 0.311 1.222", "O -0.656 -1.882 -0.499", "H -2.257 -0.090 1.675", "H -0.156 2.833 0.531", "H -0.770 1.298 0.270", "H 0.185 0.865 -2.368", "H -1.029 2.940 -2.392", "H 1.339 2.973 -2.015", "H 1.053 -1.612 -0.938", "H 2.164 -0.771 -0.312", "H 0.328 -2.448 1.865", "H -1.337 -1.788 -1.179", "H 1.200 -0.365 1.515", "H 1.291 0.985 0.770"], "saddle 5": ["O -0.232 -1.745 -0.836", "B 0.977 -1.501 -0.213", "O 1.920 -0.595 -0.623", "N 0.274 -0.491 1.626", "Si -1.334 -1.005 2.066", "F 1.487 -2.614 0.444", "O -1.161 0.316 -2.363", "O 0.303 2.451 0.777", "O 0.924 1.577 -1.591", "H 0.336 0.513 1.402", "H 1.556 0.255 -1.055", "H 1.002 -0.703 2.311", "H -1.758 -0.527 3.412", "H -1.387 -2.486 2.077", "H -2.279 -0.458 1.066", "H -1.100 0.104 -3.306", "H -0.622 2.733 0.731", "H 0.543 2.178 -0.172", "H 1.449 2.119 -2.196", "H -0.333 0.885 -2.153", "H -0.567 -1.007 -1.403"]}, "run_times": ["search by a learned potential (OrbMol-v2) plus a model of solvation, 3 runs (10 to 21 atoms): 104 to 847 s each on 16 vCPUs (AMD EPYC, Intel Xeon).", "convergence of saddles, with the descents to their ends, by B3LYP-D4 in C-PCM water, in PySCF, 5 runs (21 atoms): 360 to 699 s each on 8 vCPUs (AMD EPYC, Intel Xeon).", "relaxation of the lowest candidates by B3LYP-D4 in C-PCM water, in PySCF, 5 runs (21 atoms): 197 to 312 s each on 8 vCPUs (AMD EPYC, Intel Xeon).", "vibrations by B3LYP-D4 in C-PCM water, in PySCF, 10 runs (21 atoms): 258 to 551 s each on 16 vCPUs (AMD EPYC, Intel Xeon).", "relaxation of the lowest candidates by B3LYP-D4 in C-PCM water, in PySCF, 5 runs (2 to 11 atoms): 12 to 149 s each on 4 vCPUs (AMD EPYC, Intel Xeon).", "vibrations by B3LYP-D4 in C-PCM water, in PySCF, 5 runs (2 to 11 atoms): 7 to 175 s each on 4 vCPUs (AMD EPYC, Intel Xeon).", "search by a learned potential (OrbMol-v2) plus a model of solvation, 3 runs (2 to 7 atoms): 11 to 35 s each on 4 vCPUs (AMD EPYC).", "def2-TZVPD single points in PySCF, in four functionals in SMD water, and in ωB97M-V also in C-PCM and a vacuum, 15 runs (2 to 21 atoms): 11 to 484 s each on 4 vCPUs (AMD EPYC, Intel Xeon)."]}